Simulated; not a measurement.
{"formula": "Ba2CoBr6", "space_group": "P2_1/c", "property": "magnetic ground state among collinear orders", "method": {"name": "r²SCAN+U+rVV10 (U = 2.3 eV on Co)", "program": "dft", "known_error": "On oxides and halides with a U in our tests, it told rightly whether a magnet has a net moment or is an antiferromagnet in 158 of 184, missed measured ordered moments by 0.3 μB on average, and gave an order to 10 of 11 that really have none. Its competing phases and elements may have used any of our builds. Put on one zero, their energies agreed within 0.13 meV per atom in nine of ten, but about one magnetic run in fifty ended in another state."}, "notes": ["The moments are spins alone, and a site's is that within a sphere whose radius is about 0.4 of its atom's shortest bond.", "A label such as Br1 counts that element's sites, in the structure's order.", "In our tests on five chlorides and bromides, the gap in r²SCAN with a U was up to 1.5 eV too narrow."], "caution": "Some of these results are doubtful; see the notes after them.", "structure": {"cell": {"a": 6.874, "b": 8.14, "c": 12.057, "beta": 123.54}, "sites": [["Ba", "4e", 0.287, 0.1025, 0.7431], ["Co", "2a", 0, 0, 0], ["Br", "4e", 0.1665, 0.0136, 0.25], ["Br", "4e", 0.2098, 0.7074, 0.045], ["Br", "4e", 0.3601, 0.1678, 0.0426]], "relaxed_in": "r²SCAN+U+rVV10 (U = 2.3 eV on Co)", "starting_structure": "a calculated one from the Alexandria database"}, "values": {"magnetic_order": "antiferromagnetic", "kind_of_order_is_decided_in_this_method": true, "net_moment_μB_per_formula_unit": 0.0, "site_moments_μB": {"Co": [2.67, -2.67], "Br1": [0.03, -0.03], "Br2": [0.03, -0.03], "Br3": [0.03, -0.03]}, "list_of_orders": [{"order": "the ground state's order (spins opposed in none of the Co–Co pairs at 6.87 Å and all at 7.27 Å)", "energy_meV_per_magnetic_atom": -1.2}, {"order": "spins opposed in all of the Co–Co pairs at 6.87 Å and all at 7.27 Å", "energy_meV_per_magnetic_atom": -0.7}, {"order": "spins opposed in all of the Co–Co pairs at 6.87 Å and half at 7.27 Å", "energy_meV_per_magnetic_atom": -0.7}, {"order": "spins opposed in all of the Co–Co pairs at 6.87 Å and none at 7.27 Å", "energy_meV_per_magnetic_atom": -0.6}, {"order": "parallel spins", "energy_meV_per_magnetic_atom": 0}]}, "ground_state": {"method": "r²SCAN+U+rVV10", "program": "dft", "energy_above_hull_meV_per_atom": 10}, "notes_on_the_results": {"notes": ["By their coarse meshes of k-points, the list's energies can be several meV off.", "Spins are parallel out to 6.87 Å, and opposed in all of the Co–Co pairs at 7.27 Å and in all at 7.37 Å. The spins form alternating (001) layers, 5.0 Å apart. With its spins parallel, the net moment is 3.00 μB per formula unit, which counts the spin outside the spheres too.", "This is the lowest state found from seven collinear starts. The list's distances and energies, per Co, are from rougher runs with fewer k-points, on the structure relaxed from parallel spins. With the full k-points, and relaxed only where that promised a gain, this state lies 1.1 meV per Co below parallel spins. Relaxing this order promised next to no gain, so its structure is the one to which the parallel start relaxed. The list leaves out further states, from −0.6 up.", "The electrons with a U may settle in several states, and this is the lowest that a search found in this cell."]}}